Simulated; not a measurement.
{"formula": "Sc4TiN5", "space_group": "I4/mmm", "property": "surface energy and work function", "of": {"face": "(1 0 1)", "terminations": ["half a plane of Sc, with N at 0.30 Å, Sc at 0.61 Å, N at 0.92 Å, Sc at 1.24 Å, N at 1.56 Å and Ti at 1.86 Å beneath it as cut", "half a plane of Sc, with N at 0.32 Å, Sc at 0.63 Å, N at 0.96 Å and Ti at 1.25 Å beneath it as cut"]}, "method": {"name": "r²SCAN on a slab", "program": "dft", "known_error": "In our r²SCAN tests, work functions were 0.2 eV too low on average and up to 0.7 (37 faces of 16 crystals), and five elements' mean surface energies within 21% of measurement; compounds' are untested."}, "notes": ["The surface stress is rough: in our test on one face of a metal, it went from 0.8 to 1.9 N/m with the mesh and the thickness.", "The cut leaves half of one plane on each side, and a face that ends in a whole plane can have very different values.", "The cut breaks 31.3 Sc–Sc (3.14 to 3.16 Å), 25.6 Sc–N (2.17 to 2.24 Å), 11.4 Sc–Ti (3.10 Å), 5.7 Ti–N (2.22 Å) and 2.8 Ti–Ti (3.14 Å) bonds per nm², for the two new faces together.", "The slab's two sides differ, so its energy and stress are their means, and any pair of numbers is in the order of the terminations.", "The slab is bare and stoichiometric. A learned potential (PET-OMat) chose its cut and starting positions, from which r²SCAN relaxed it, with its middle held. A reconstruction may have been missed, and no other thickness was tried."], "structure": {"cell": {"a": 3.143, "c": 22.159}, "sites": [["Sc", "4e", 0, 0, 0.1994], ["Sc", "4e", 0, 0, 0.4021], ["Ti", "2a", 0, 0, 0], ["N", "2b", 0, 0, 0.5], ["N", "4e", 0, 0, 0.0952], ["N", "4e", 0, 0, 0.3009]], "relaxed_in": "r²SCAN", "starting_structure": "a calculated one from the Alexandria database", "slab": {"atoms": 80, "thickness_A": 12.4, "surface_cell": {"a": 6.29, "b": 11.3, "gamma": 98.0}}}, "values": {"mean_surface_energy_J_per_m2": 2.96, "work_function_eV": [2.74, 2.57], "mean_tensile_surface_stress_averaged_over_directions_N_per_m": -0.2, "outer_atoms_move_out_from_slab_middle_A": [{"Sc": -0.15}, {"Sc": -0.14}]}, "ground_state": {"method": "r²SCAN", "program": "dft", "energy_above_hull_meV_per_atom": 15, "magnetic_order": "none"}, "notes_on_the_results": {"notes": ["Another cut of this face gives 3.04 J/m², as the mean of its two sides.", "Another cut of this face gives 2.96 J/m², as the mean of its two sides.", "Another cut of this face gives 3.03 J/m²."]}, "run_times": {"this_property": ["The learned potential PET-OMat, first guess at the structure, which DFT may not use (10 atoms): 10 s on 4 vCPUs (AMD EPYC).", "The learned potential PET-OMat, screening and relaxations of candidate slabs, 3 runs (at most 112 atoms): from 34 s (1 face) to 2.5 min (14 faces) on 16 vCPUs, summing to 4.2 min.", "r²SCAN relaxation in a fixed cell (10 atoms, 144 k-points, cell with vacuum, 5 steps): 9 s on 4 vCPUs (AMD EPYC 9R45).", "r²SCAN single point, 3 runs (10 atoms): from 21 s (324 k-points, cell with vacuum) to 76 s (1,944 k-points) on 4 vCPUs, summing to 2.7 min.", "r²SCAN relaxation in a fixed cell, 5 runs (cell with vacuum): from 38 s (50 atoms, 36 k-points, 6 steps) to 6.9 min (80 atoms, 24 k-points, 7 steps) on 16 vCPUs, summing to 19 min.", "r²SCAN single point (50 atoms, 65 k-points, cell with vacuum): 2.7 min on 4 vCPUs (Intel Xeon 6975P-C).", "r²SCAN single point, 7 runs: from 34 s (10 atoms, 1,890 k-points) to 7.7 min (80 atoms, 45 k-points, cell with vacuum) on 16 vCPUs, summing to 21 min.", "Together these used 12 vCPU-hours.", "These runs were for 6 cuts of its faces together."]}}